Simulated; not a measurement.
{"formula": "Ba4Ir2CuZn", "space_group": "P-6m2", "property": "magnetic ground state among collinear orders", "method": {"name": "r²SCAN+rVV10", "program": "dft", "known_error": "On metals with no moment on V to Ni or in an f shell in our tests, it told rightly whether a magnet has a net moment or is an antiferromagnet in 4 of 7, gave moments to 7 of 18 that have no magnetic order, and made weak magnets' moments several times too large. Its competing phases and elements may have used any of our builds. Put on one zero, their energies agreed within 0.13 meV per atom in nine of ten, but about one magnetic run in fifty ended in another state."}, "notes": ["The values leave out spin–orbit coupling."], "values": {"magnetic_order": "none", "kind_of_order_is_decided_in_this_method": true, "net_moment_μB_per_formula_unit": 0.0}, "structure": {"cell": {"a": 4.39, "c": 16.897}, "sites": [["Ba", "2g", 0, 0, 0.3758], ["Ba", "2h", "1/3", "2/3", 0.1186], ["Ir", "1e", "2/3", "1/3", 0], ["Ir", "1f", "2/3", "1/3", 0.5], ["Cu", "1a", 0, 0, 0], ["Zn", "1d", "1/3", "2/3", 0.5]], "relaxed_in": "r²SCAN+rVV10", "starting_structure": "a calculated one from the Open Quantum Materials Database"}, "ground_state": {"method": "r²SCAN+rVV10", "program": "dft", "energy_above_hull_meV_per_atom": 16}, "notes_on_the_results": {"notes": ["No lower state came from starting with parallel spins. The first, coarse run had moments, which died in the relaxation."]}}